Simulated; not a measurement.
{"formula": "Fe2TcBr8", "space_group": "C2/m", "property": "band gap", "method": {"name": "HSE06, without phonons or spin–orbit coupling", "program": "dft", "known_error": "In our tests on 44 magnetic insulators of 3d metals, HSE06 missed the measured gap, mostly an edge of absorption, by 0.7 eV on average, and was usually too wide."}, "notes": ["Whether the gap is direct is judged in the zone of the magnetic cell, which is twice as large as the crystal's primitive cell and folds its bands.", "An atomic sphere holds only a third to three quarters of a 4d or 5d ion's spin.", "The remaining notes are on the crystal's structure and ground state.", "r²SCAN+U+rVV10 can choose the wrong magnetic order, or give one to a crystal that really has none."], "caution": "The crystal's structure or ground state is in some doubt; see the notes after the results.", "structure": {"cell": {"a": 13.624, "b": 7.518, "c": 6.32, "beta": 89.4}, "sites": [["Fe", "4i", 0.1663, 0, 0.5832], ["Tc", "2a", 0, 0, 0], ["Br", "4i", 0.1628, 0, 0.1904], ["Br", "4i", 0.3312, 0, 0.6802], ["Br", "8j", 0.0665, 0.2405, 0.7587]], "relaxed_in": "r²SCAN+U+rVV10 (U = 2.5 eV on Fe)", "starting_structure": "a calculated one from the Alexandria database"}, "values": {"band_gap_eV": 1.68, "gap_type": "indirect", "least_direct_gap_eV": 1.73, "sizes_of_the_largest_moments_within_atomic_spheres_μB": {"Fe": 3.52, "Tc": 2.25}}, "ground_state": {"method": "r²SCAN+U+rVV10", "program": "dft", "energy_above_hull_meV_per_atom": 92, "band_gap_eV": 1.22, "magnetic_order": "antiferromagnetic"}, "notes_on_the_results": {"notes": ["The remaining notes are on the crystal's structure and ground state.", "The crystal's relaxation moved far from the starting structure."]}, "run_times": {"this_property": ["HSE06 single point with band energies, 2 runs (22 atoms, 16 k-points, bands at 4 k-points, spin-polarised): 66 s to 2.1 min each on 32 vCPUs (Intel Xeon).", "PBEsol+U single point, 2 runs (22 atoms, 9 k-points, spin-polarised): 25 to 31 s each on 4 vCPUs (Intel Xeon).", "PBEsol+U search for the lowest filling of the orbitals (22 atoms, 9 k-points, spin-polarised, light settings): 2.2 min on 4 vCPUs (Intel Xeon).", "Together these used 1.9 vCPU-hours."]}}